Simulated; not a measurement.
{"formula": "W7MoSe16", "space_group": "P-6m2", "property": "point defect", "of": {"defect": "interstitial H"}, "method": {"name": "HSE06 supercell at one k-point, with the atoms held where r²SCAN+rVV10 left them after a search in PBEsol, and corrected for its size", "program": "VASP 6.6.1, with our DFT code for the band gap and the permittivities, and pydefect 0.10.1 for the correction", "known_error": "This sort of defect wasn't checked systematically, but donors' levels deeper than 0.1 eV were 0.3 eV from measured ones on average, and anion vacancies' 0.5 eV."}, "notes": ["Charges from +1 to −1 were calculated, in a supercell of 72 atoms whose images lie 11.4 Å apart. There, at one mean-value k-point, away from Γ, VASP relaxed 13 defect structures with PBEsol, and then, with r²SCAN+rVV10, the best at each charge that the defect held. A relaxation stops, often at its first step in the second functional, once it is predicted to gain under 4 meV more in the first or 8 meV in the second, and that gain is counted. One that runs out of steps may have up to 50 meV left. The size correction (after Kumagai and Oba) uses a static permittivity of 6.4 to 14.8 by axis.", "Only its likeliest places were calculated, so a lower one may have been missed. Only the nearest neighbours are listed, so longer bonds may be left out."], "caution": "The crystal's structure or ground state is in some doubt; see the notes after the results.", "structure": {"cell": {"a": 6.602, "c": 13.143}, "sites": [["W", "1a", 0, 0, 0], ["W", "3j", 0.5, 0.5, 0], ["W", "3k", 0.8327, 0.1673, 0.5], ["Mo", "1d", "1/3", "2/3", 0.5], ["Se", "2g", 0, 0, 0.3737], ["Se", "2h", "1/3", "2/3", 0.1267], ["Se", "6n", 0.5001, 0.4999, 0.3734], ["Se", "6n", 0.8333, 0.1667, 0.1267]], "relaxed_in": "r²SCAN+rVV10", "starting_structure": "an ordered model of a disordered alloy, made by putting other elements into a structure from the Materials Project or the Crystallography Open Database and relaxing it with the learned potential PET-OMat"}, "values": {"host_band_gap_eV": 1.48, "stable_charges": [1, 0], "transition_levels": [{"charges": "+1/0", "above_valence_band_eV": 1.17, "below_conduction_band_eV": 0.31}]}, "ground_state": {"method": "r²SCAN+rVV10", "program": "our DFT code", "energy_above_hull_meV_per_atom": 0, "magnetic_order": "none"}, "notes_on_the_results": {"notes": ["VASP then ran HSE06 on four of the defect's structures and on the perfect cell, with the atoms held. Those are the states that were stable in r²SCAN or might become so, and the hybrid hasn't tested any other charge. The valence-band top is the perfect cell's highest level, moved by r²SCAN's step from its k-point to the true top, and the gap of 1.5 eV is HSE06's by our DFT code. These values leave out spin–orbit coupling, which narrows the ground state's gap by 0.07 eV.", "As the Fermi level rises through the gap, the defect's charge goes from +1 to 0. (+1/0) lies 1.17 eV above the valence-band top and 0.31 eV below the conduction-band bottom. No negative state was found to be stable in the gap (though the crossing (0/−1) lies only 0.04 eV inside the conduction band).", "Counting from the valence-band top, the study from r²SCAN+rVV10's energies, in the same gap, has (+1/0) at 1.12 eV; (0/−1) at 1.37 eV.", "At a charge of +1, it has 3 W at 1.92 Å. At a charge of 0, with one unpaired electron and 58% of the atoms' spin on one W, it has 3 W at 1.91 to 2.08 Å.", "The remaining notes are on the crystal's structure and ground state.", "At its size, the gap in r²SCAN+rVV10 is typically 20 to 40% too narrow, by our tests, and can be under half the real one."]}, "run_times": {"this_property": ["Our DFT code, r²SCAN single point, 2 runs (24 atoms): 18 s (32 k-points) and 41 s (108 k-points) on 4 vCPUs (AMD EPYC 9R45).", "Our DFT code, r²SCAN single point with band energies (24 atoms, 32 k-points, bands at 40 k-points): 27 s on 16 vCPUs (AMD EPYC).", "Our DFT code, r²SCAN single point with band energies, 3 runs (24 atoms): from 33 s (32 k-points, bands at 8 k-points) to 36 s (75 k-points, bands at 4 k-points) on 4 vCPUs (AMD EPYC), summing to 1.7 min.", "Our DFT code, HSE06 single point with band energies (24 atoms, 32 k-points, bands at 2 k-points): 2.4 min on 32 vCPUs (AMD EPYC).", "Our DFT code, r²SCAN DFPT Γ-point phonons, permittivity and Born charges with their ground state (24 atoms, 75 k-points, further k-points of its own for the field's response): 4.9 min on 16 vCPUs (AMD EPYC).", "pydefect, finite-size charge corrections, 18 runs: 2 to 4 s each on 4 vCPUs (AMD EPYC), summing to 45 s.", "Its runs, timed or not, include those on the perfect crystal, and the semilocal search for the defect's structures."]}}